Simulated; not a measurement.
{"formula": "Ca2CoPoO6", "space_group": "P2_1/c", "property": "altermagnetism and spin splitting", "method": {"name": "r²SCAN+U (U = 2.3 eV on Co)", "program": "dft", "known_error": "Its classing of a given order agreed with a second analysis for all 137 antiferromagnets in our tests, so it is as sure as the calculated order and structure."}, "notes": ["The values leave out spin–orbit coupling.", "The remaining notes are on the crystal's structure and ground state.", "Nearly all the compounds of Po from which the hull is built are copies of like elements' compounds, so a missing competing phase is likelier than usual.", "In our tests on oxides, the gap in r²SCAN with a U missed measured ones by 0.5 eV on average, and was about as often too wide as too narrow.", "r²SCAN+U can choose the wrong magnetic order, or give one to a crystal that really has none."], "caution": "The crystal's structure or ground state is in some doubt; see the notes after the results.", "values": {"is_altermagnet": false, "largest_spin_moment_within_a_sphere_μB": 2.59, "best_other_order_less_best_altermagnet_meV_per_magnetic_atom": -3.9}, "structure": {"cell": {"a": 5.52, "b": 5.726, "c": 9.573, "beta": 124.44}, "sites": [["Ca", "4e", 0.231, 0.0574, 0.7482], ["Co", "2a", 0, 0, 0], ["Po", "2d", 0.5, 0, 0.5], ["O", "4e", 0.1457, 0.1966, 0.4472], ["O", "4e", 0.2475, 0.7045, 0.4415], ["O", "4e", 0.3591, 0.0415, 0.2514]], "relaxed_in": "r²SCAN+U (U = 2.3 eV on Co)", "starting_structure": "a guess, made by putting other elements into another crystal's structure, with its cell estimated from like compounds, by learned potentials and a fit to DFT's volumes"}, "ground_state": {"method": "r²SCAN+U", "program": "dft", "energy_above_hull_meV_per_atom": 54, "magnetic_order": "antiferromagnetic"}, "notes_on_the_results": {"notes": ["In the calculated order, spins are opposed in all of the Co–Co pairs at 5.52 Å and in half at 5.58 Å. The real crystal's pattern can be another.", "It isn't an altermagnet, since a translation takes one spin's atoms to the other's, which makes the two spins' bands the same at every k-point. Of the orders that were searched, the best altermagnet lies 3.9 meV per Co higher. That compares the best order of each sort on the structure and k-points of the search's rougher runs, and so leaves out what each gains by relaxing. The two oppose about the same shares of the near pairs of spins, so a list of orders by those shares may show them as one.", "The remaining notes are on the crystal's structure and ground state.", "The ground state's band edges weren't searched for again with spin–orbit coupling, so its gap with that may be too wide."]}}